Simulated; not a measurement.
{"formula": "Sr6PN2I3", "space_group": "C2/m", "property": "band gap", "method": {"name": "HSE06, without phonons or spin–orbit coupling, but for the values that name the coupling", "program": "dft", "known_error": "In our tests on 150 semiconductors to which it gave 1 to 4 eV, HSE06 missed the measured gap by 0.3 eV on average, and was up to about 1 eV too narrow in ionic ones."}, "notes": ["The change that spin–orbit coupling makes to the gap is from HSE06 made self-consistent with it.", "Coordinates of k are in the reciprocal axes of the conventional cell."], "structure": {"cell": {"a": 7.193, "b": 12.456, "c": 8.121, "beta": 107.21}, "sites": [["Sr", "4i", 0.3048, 0, 0.8237], ["Sr", "8j", 0.2412, 0.1821, 0.178], ["P", "2a", 0, 0, 0], ["N", "4g", 0, 0.3332, 0], ["I", "2d", 0, 0.5, 0.5], ["I", "4h", 0, 0.1613, 0.5]], "relaxed_in": "r²SCAN+rVV10", "starting_structure": "a calculated one from the Alexandria database"}, "values": {"band_gap_eV": 2.64, "gap_type": "direct", "valence_top_at": "zone-boundary point k = (0, 1, 0)", "conduction_bottom_at": "zone-boundary point k = (0, 1, 0)", "least_direct_gap_eV": 2.64, "band_gap_with_spin_orbit_eV": 2.64, "least_direct_gap_with_spin_orbit_eV": 2.64}, "ground_state": {"method": "r²SCAN+rVV10", "program": "dft", "energy_above_hull_meV_per_atom": 22, "band_gap_eV": 2.08, "band_gap_with_spin_orbit_eV": 2.08, "magnetic_order": "none"}, "notes_on_the_results": {"notes": ["The conduction bands are as low at the zone-boundary point k = (0.5, 0.5, −0.5), to within 0.01 eV."]}, "run_times": {"this_property": ["HSE06 single point with band energies, 2 runs (12 atoms): 18 s (18 k-points, bands at 2 k-points) and 26 s (30 k-points, bands at 4 k-points) on 16 vCPUs (Intel Xeon).", "HSE06+SOC single point with band energies (12 atoms, 18 k-points, bands at 2 k-points): 69 s on 32 vCPUs (Intel Xeon).", "Together these used 49 vCPU-minutes."]}}